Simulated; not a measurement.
{"formula": "Ba3Zn2Sb4", "space_group": "C2/m", "property": "electric field gradients and quadrupole couplings", "method": {"name": "r²SCAN+rVV10", "program": "dft", "known_error": "In our tests on 74 crystals, 83 quadrupole couplings of various elements lay typically 10% from the measured ones, and within 25% four times in five, though small ones can be far off."}, "notes": ["The gradients are for atoms at rest. Vzz is the tensor's principal value of largest size. A coupling is the size of eQVzz/h, for the isotope's tabulated quadrupole moment Q (Stone, IAEA, INDC(NDS)-0833, 2021). A site's number counts its element's sites in the structure's order.", "Spin–orbit coupling is left out, which can move the gradients at and beside Sb. In our tests it moved some heavy elements' by next to nothing, and Bi's in Bi₂Se₃ by over half."], "caution": "Some of these results are doubtful; see the notes after them.", "structure": {"cell": {"a": 17.785, "b": 4.752, "c": 7.654, "beta": 113.07}, "sites": [["Ba", "2a", 0, 0, 0], ["Ba", "4i", 0.1446, 0, 0.5957], ["Zn", "4i", 0.3314, 0, 0.0394], ["Sb", "4i", 0.2062, 0, 0.1688], ["Sb", "4i", 0.4914, 0, 0.3095]], "relaxed_in": "r²SCAN+rVV10", "starting_structure": "a calculated one, made by putting other elements into a structure from the Materials Project or the Crystallography Open Database and relaxing it with the learned potential PET-OMat"}, "values": {"sites": {"Ba1": {"Vzz_1e21_V_per_m2": 5.59, "asymmetry": 0.93, "isotope": "137Ba", "quadrupole_coupling_size_MHz": 31.9, "highest_NQR_line_MHz": 18.1}, "Ba2": {"Vzz_1e21_V_per_m2": 2.73, "asymmetry": 0.23, "isotope": "137Ba", "quadrupole_coupling_size_MHz": 15.6, "highest_NQR_line_MHz": 7.85}, "Zn": {"Vzz_1e21_V_per_m2": -0.98, "asymmetry": 1.0, "isotope": "67Zn", "quadrupole_coupling_size_MHz": 2.88, "highest_NQR_line_MHz": 0.762}, "Sb1": {"Vzz_1e21_V_per_m2": 8.79, "asymmetry": 0.36, "Vzz_axis": "along b", "isotope": "121Sb", "quadrupole_coupling_size_MHz": 115, "highest_NQR_line_MHz": 33.8}, "Sb2": {"Vzz_1e21_V_per_m2": 36.9, "asymmetry": 0.58, "Vzz_axis": "towards a neighbouring Sb", "isotope": "121Sb", "quadrupole_coupling_size_MHz": 485, "highest_NQR_line_MHz": 137}}}, "ground_state": {"method": "r²SCAN+rVV10", "program": "dft", "energy_above_hull_meV_per_atom": 10, "magnetic_order": "none"}, "notes_on_the_results": {"notes": ["By Löwdin's projections, Sb1's p orbital along the axis of Vzz holds 1.38 electrons, and the two across it 1.41 each on average; Sb2's p orbital along the axis of Vzz holds 0.98 electrons, and the two across it 1.40 each on average. These counts move charge from anions to cations, so they compare only between sites with like neighbours, and to about 0.03 electron. In our tests such counts followed large changes of a gradient, but not always those of about 10%.", "At Ba1, Ba2 and Zn, a coarser mesh of k-points may change the gradient by up to a quarter, or by 0.04 × 10²¹ V/m² where it is small.", "Where the asymmetry is near 1, Vzz's sign and axis say little.", "The remaining notes are on the crystal's structure and ground state.", "The ground state's bands, in r²SCAN+rVV10, touch or overlap only slightly, and that functional can close a real gap."]}, "run_times": {"this_property": ["r²SCAN+rVV10 single point with electric field gradients, 2 runs (9 atoms): 29 s (648 k-points) and 45 s (1,536 k-points) on 16 vCPUs (AMD EPYC).", "r²SCAN+rVV10 single point (9 atoms, 405 k-points): 24 s on 16 vCPUs (AMD EPYC).", "Together these used 26 vCPU-minutes."]}}